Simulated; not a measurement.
{"formula": "SrTi(PO4)2", "space_group": "C2/c", "property": "relaxed structure and formation energy", "method": {"name": "r²SCAN", "program": "dft", "known_error": "On oxides and halides in our tests, it missed measured formation enthalpies by 0.07 eV per atom and volumes by 1% on average. Its competing phases and elements may have used any of our builds. Put on one zero, their energies agreed within 0.13 meV per atom in nine of ten, but about one magnetic run in fifty ended in another state."}, "notes": ["A learned potential took the relaxation's first steps, and DFT finished it. No distortion of lower symmetry was looked for, except any that an order of spins or orbitals brings, so the crystal may be unstable against one.", "The hull is built from a list of measured and predicted phases of these elements, in the same method. Most of those were relaxed by a learned potential and then loosely by DFT, which in a few left the potential's cell as it was.", "In our tests the cohesive energies of 22 transition metals missed by 0.4 eV per atom on average, and a compound carries its elements' errors in proportion.", "A label such as O1 counts that element's sites, in the structure's order.", "In a wide-gap oxide of Ti, V, Nb, Ta, Mo or W, the gap in r²SCAN is typically 0 to 15% below the measured edge of absorption, by our tests."], "structure": {"cell": {"a": 16.503, "b": 5.186, "c": 8.154, "beta": 116.66}, "sites": [["Sr", "4e", 0, 0.6839, 0.25], ["Ti", "4c", 0.25, 0.25, 0], ["P", "8f", 0.1422, 0.2375, 0.256], ["O", "8f", 0.0483, 0.2825, 0.1036], ["O", "8f", 0.1455, 0.0227, 0.8525], ["O", "8f", 0.1653, 0.4591, 0.3986], ["O", "8f", 0.2164, 0.2307, 0.1917]], "relaxed_in": "r²SCAN", "before_relaxation": {"source": "a measured one from the Crystallography Open Database", "space_group": "C2/c", "cell": {"a": 16.462, "b": 5.172, "c": 8.119, "beta": 116.4}, "sites": [["Sr", "4e", 0, 0.6946, 0.25], ["Ti", "4c", 0.25, 0.25, 0], ["P", "8f", 0.1421, 0.2388, 0.2561], ["O", "8f", 0.0482, 0.2784, 0.1036], ["O", "8f", 0.1467, 0.0203, 0.8561], ["O", "8f", 0.1641, 0.4629, 0.3966], ["O", "8f", 0.2169, 0.2329, 0.1923]]}}, "values": {"formation_energy_eV_per_atom": -2.954, "energy_above_hull_meV_per_atom": 0, "cohesive_energy_eV_per_atom": 5.95, "band_gap_eV": 3.22, "gap_is_direct": false, "least_direct_gap_eV": 3.24, "density_g_per_cm3": 3.47, "volume_Å3_per_atom": 12.99, "magnetic_order": "none", "dimensions_of_bonding": 3, "is_polar": false, "nearest_neighbours_Å": {"P–O": 1.51, "Ti–O": 1.88, "Sr–O": 2.63}, "neighbours": {"Sr": "8 O at 2.63 to 2.70 Å", "Ti": "6 O (2 at 1.88, 2 at 1.97 and 2 at 1.99 Å) [TiO₆ octahedron, angles 87 to 93°]", "P": "4 O at 1.51 to 1.56 Å", "O1": "1 P at 1.51 Å and 2 Sr at 2.63 and 2.69 Å", "O2 and O3": "1 P at 1.55 to 1.56 Å, 1 Ti at 1.97 to 1.99 Å (P–O–Ti 130 to 140°) and 1 Sr at 2.64 to 2.70 Å", "O4": "1 P at 1.53 Å and 1 Ti at 1.88 Å (P–O–Ti 149°)"}, "shortest_distances_of_other_pairs_Å": {"Sr–Ti": 3.71}, "lowest_mixture_of_other_formulas": [{"formula": "SrTi4(PO4)6", "space_group": "R-3", "share_of_atoms": 0.583, "formation_energy_eV_per_atom": -2.855, "structure_is_from": "the Materials Project"}, {"formula": "Sr2TiO(PO4)2", "space_group": "Cc", "share_of_atoms": 0.233, "formation_energy_eV_per_atom": -3.101, "structure_is_from": "the Materials Project"}, {"formula": "Sr2P2O7", "space_group": "Pnma", "share_of_atoms": 0.183, "formation_energy_eV_per_atom": -3.023, "structure_is_from": "the Materials Project"}], "energy_above_that_mixture_meV_per_atom": -11}, "measured": ["Measured at an unlisted temperature: a = 16.462 Å, b = 5.172 Å, c = 8.119 Å and β = 116.40° (Zhao et al., Dalton Transactions, 2009; COD 7001618). The relaxed volume is 0.7% larger. In the measured cell, the relaxed fractional coordinates put every atom within 0.06 Å of its measured place.", "Measured: density 3.492 g/cm³ (single crystal, 298 K, X-ray density, single-crystal X-ray diffraction).", "Measured on SrTi(PO4)2 (phase not stated): optical gap 3.6 eV (UV absorption edge, UV-Vis absorption).", "Measured: volume 12.90 Å³/atom (293 K, diffraction)."], "notes_on_the_results": {"notes": ["Through its 8 O, Sr shares edges with 2 Sr, 2 Ti and 2 P, and corners with 4 P. Through its 6 O, Ti shares edges with 2 Sr, and corners with 6 P. Through its 4 O, P shares an edge with 1 Sr, and corners with 2 Sr and 3 Ti.", "The formation energy is relative to fcc Sr (ferromagnetic in r²SCAN, unlike the real metal; the moments lower that metal by about 8 meV per Sr atom), ω-Ti (lower in r²SCAN than its usual form), black P (measured enthalpies usually start from red P or else from white P, which lies higher) and O₂ molecules.", "Another structure of this formula, one from the Materials Project in space group C2/m, lies 4 meV per atom above the crystal, which counts as a tie, and has nearly the same volume.", "The relaxed crystal is itself among the listed phases, one from the Materials Project, and the Materials Project or the COD lists a sample in its space group.", "No moments survive from a start with parallel spins.", "The band gap is indirect, from the zone-boundary point k = (1, 0, 0) to Γ. The least direct gap lies at the zone-boundary point k = (1, 0, 0). Here k is in the reciprocal axes of the conventional cell."]}, "run_times": {"relaxation_and_ground_state": ["The learned potential PET-MAD, first guess at the structure, which DFT may not use (24 atoms): 11 s on 4 vCPUs (Intel Xeon).", "r²SCAN single point, 2 runs (24 atoms): 7 s (36 k-points, spin-polarised) and 11 s (135 k-points) on 16 vCPUs (AMD EPYC).", "r²SCAN relaxation (24 atoms, 36 k-points, 5 steps): 9 s on 16 vCPUs (AMD EPYC).", "r²SCAN single point with band energies (24 atoms, 36 k-points, bands at 86 k-points): 15 s on 16 vCPUs (AMD EPYC).", "r²SCAN single point with band energies (24 atoms, 36 k-points, bands at 10 k-points): 16 s on 4 vCPUs (AMD EPYC).", "Together these used 13 vCPU-minutes."]}}